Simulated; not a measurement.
{"formula": "FeNb4Te4", "space_group": "Pbam", "property": "electric field gradients and quadrupole couplings", "method": {"name": "r²SCAN+rVV10", "program": "dft", "known_error": "In our tests on 74 crystals, none a known magnet or with a U, 83 quadrupole couplings lay typically 10% from the measured ones, but small ones can be far off, and in four salts with nearly degenerate d orbitals Fe's Mössbauer splittings were mostly 1.6 to 3 times too large."}, "notes": ["The gradients are for atoms at rest. Vzz is the tensor's principal value of largest size. A coupling is the size of eQVzz/h, for the isotope's tabulated quadrupole moment Q (Stone, IAEA, INDC(NDS)-0833, 2021). A site's number counts its element's sites in the structure's order.", "Spin–orbit coupling is left out, which can move the gradients at and beside Te. In our tests it moved some heavy elements' by next to nothing, and Bi's in Bi₂Se₃ by over half.", "At Fe, Te1, Te2, Te3 and Te4, a coarser mesh of k-points may change the gradient by up to a quarter, or by 0.04 × 10²¹ V/m² where it is small.", "The gradients are those of the magnetic state, whose order, uneven filling of the orbitals or slight distortion can give a site a gradient or an asymmetry that the structure's symmetry forbids. Where it makes a site's atoms differ, the largest is given. An NQR line leaves out the hyperfine field of that order, which would split it.", "The remaining notes are on the crystal's structure and ground state.", "r²SCAN+rVV10 can give a metal moments that are too large, or that the real one lacks, and can choose the wrong order."], "caution": "Some of these results are doubtful; see the notes after them.", "structure": {"cell": {"a": 10.615, "b": 18.381, "c": 4.803}, "sites": [["Fe", "4e", 0, 0, 0.25], ["Nb", "4g", 0.1046, 0.1117, 0], ["Nb", "4g", 0.1953, 0.939, 0], ["Nb", "4h", 0.0646, 0.8784, 0.5], ["Nb", "4h", 0.2127, 0.036, 0.5], ["Te", "4g", 0.1054, 0.7932, 0], ["Te", "4g", 0.142, 0.5628, 0], ["Te", "4h", 0.1682, 0.3972, 0.5], ["Te", "4h", 0.1755, 0.1884, 0.5]], "relaxed_in": "r²SCAN+rVV10", "starting_structure": "a calculated one from the Materials Project"}, "values": {"sites": {"Fe": {"Vzz_1e21_V_per_m2": 4.37, "asymmetry": 0.1}, "Nb1": {"Vzz_1e21_V_per_m2": 6.85, "asymmetry": 0.71, "Vzz_axis": "at 27° to its shortest bond (to Fe)", "isotope": "93Nb", "quadrupole_coupling_size_MHz": 53.0, "highest_NQR_line_MHz": 8.45}, "Nb2": {"Vzz_1e21_V_per_m2": 6.05, "asymmetry": 0.95, "Vzz_axis": "at 27° to its shortest bond (to Fe)", "isotope": "93Nb", "quadrupole_coupling_size_MHz": 46.8, "highest_NQR_line_MHz": 7.2}, "Nb3": {"Vzz_1e21_V_per_m2": 6.51, "asymmetry": 0.81, "Vzz_axis": "at 27° to its shortest bond (to Fe)", "isotope": "93Nb", "quadrupole_coupling_size_MHz": 50.4, "highest_NQR_line_MHz": 7.94}, "Nb4": {"Vzz_1e21_V_per_m2": 6.4, "asymmetry": 0.77, "Vzz_axis": "at 27° to its shortest bond (to Fe)", "isotope": "93Nb", "quadrupole_coupling_size_MHz": 49.5, "highest_NQR_line_MHz": 7.84}, "Te1": {"Vzz_1e21_V_per_m2": -8.38, "asymmetry": 0.71}, "Te2": {"Vzz_1e21_V_per_m2": 7.07, "asymmetry": 0.85}, "Te3": {"Vzz_1e21_V_per_m2": 7.08, "asymmetry": 0.83}, "Te4": {"Vzz_1e21_V_per_m2": -8.28, "asymmetry": 0.74}}}, "ground_state": {"method": "r²SCAN+rVV10", "program": "dft", "energy_above_hull_meV_per_atom": 0, "magnetic_order": "ferromagnetic", "kind_of_order_is_decided_in_this_method": false}, "notes_on_the_results": {"notes": ["By Löwdin's projections, Nb1's d orbitals hold 4.33 electrons, and dxy + dx²−y² − (dxz + dyz)/2 − dz² is +0.11, with z along the axis of Vzz; Nb3's d orbitals hold 4.33 electrons, and dxy + dx²−y² − (dxz + dyz)/2 − dz² is +0.10, with z along the axis of Vzz; Nb4's d orbitals hold 4.33 electrons, and dxy + dx²−y² − (dxz + dyz)/2 − dz² is +0.11, with z along the axis of Vzz. These counts move charge from anions to cations, so they compare only between sites with like neighbours, and to about 0.03 electron. A positive imbalance makes Vzz more positive, but uneven p orbitals, which aren't counted, often outweigh it.", "Where the asymmetry is near 1, Vzz's sign and axis say little.", "The remaining notes are on the crystal's structure and ground state.", "The magnetic order is undecided, since the lowest states are too close to rank with confidence."]}, "run_times": {"this_property": ["r²SCAN+rVV10 single point with electric field gradients, 2 runs (36 atoms, spin-polarised): 6.1 min (72 k-points) and 8.6 min (165 k-points) on 16 vCPUs (AMD EPYC).", "r²SCAN+rVV10 single point (36 atoms, 96 k-points, spin-polarised): 7.1 min on 16 vCPUs (AMD EPYC).", "Together these used 5.8 vCPU-hours."]}}